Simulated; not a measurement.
{"formula": "HoAgTe2", "space_group": "P-42_1m", "property": "electronic permittivity and Born charges", "method": {"name": "HSE06 perturbation theory, with the ions held, on the structure from r²SCAN+rVV10", "program": "our DFT code", "known_error": "In our tests of HSE06 on 19 crystals without moments, the electronic permittivity was typically 2% from the measured one, and at worst 35% too low, but no tested crystal had 4f in the core."}, "notes": ["The indices and the reflectance, at normal incidence, hold well below the gap and above the vibrations, and the polarisability is by Clausius and Mossotti's relation. A single permittivity is a mean over directions, and the single index and the reflectance follow from the mean electronic permittivity. The principal indices are listed lowest first, and the birefringence is their spread.", "Tensors have x along a and y in the plane of a and b, and a Born tensor is that of the atom at its site's listed position, with a row for each direction of the field.", "The structure's stability wasn't tested in HSE06.", "The values leave out spin–orbit coupling.", "The remaining notes are on the crystal's structure and ground state.", "Ho is calculated as trivalent, with its 4f electrons held in the core, so their moment and levels are left out. Its PAW file is pslibrary's, regenerated with an added f projector that was set by agreement with VASP.", "r²SCAN+rVV10 puts Cu's and Ag's filled d levels too high, so such a compound's gap is typically 0.6 to 1.1 eV too narrow, and can close.", "The ground state's values with spin–orbit coupling are our DFT code's without it, plus the changes that VASP finds in r²SCAN, since our DFT code can't add it with our PAW files that hold 4f electrons in the core."], "caution": "Some of these results are doubtful; see the notes after them.", "structure": {"cell": {"a": 7.072, "c": 4.604}, "sites": [["Ag", "2a", 0, 0, 0], ["Ho", "2c", 0, 0.5, 0.1961], ["Te", "4e", 0.2028, 0.7028, 0.7096]], "relaxed_in": "r²SCAN+rVV10", "starting_structure": "a calculated one from the Materials Project"}, "values": {"electronic_permittivity": 9.26, "refractive_index": 3.04, "principal_refractive_indices": [2.957, 3.086, 3.086], "birefringence": 0.129, "reflectance_below_the_gap": 0.255, "electronic_polarisability_Å3_per_formula_unit": 20.2, "electronic_permittivity_tensor": [[9.52, 0, 0], [0, 9.52, 0], [0, 0, 8.74]], "born_charges_e": [{"site": "Ag", "mean": 0.97, "tensor": [[1.09, 0.09, 0], [-0.09, 1.09, 0], [0, 0, 0.72]]}, {"site": "Ho", "mean": 4.27, "tensor": [[4.18, -0.32, 0], [-0.32, 4.18, 0], [0, 0, 4.43]]}, {"site": "Te", "mean": -2.62, "tensor": [[-2.64, -0.93, -0.09], [-0.93, -2.64, -0.09], [0.02, 0.02, -2.58]]}]}, "ground_state": {"method": "r²SCAN+rVV10", "program": "our DFT code", "energy_above_hull_meV_per_atom": 0, "magnetic_order_without_4f_moments": "none"}, "notes_on_the_results": {"notes": ["Our DFT code puts the error of ε∞ from its k-points at 0.18, or 1.9% of its mean, which is within the 5% that we allow.", "Where the gap without exact exchange is narrow or closed, as it is here, HSE06's electronic permittivity can be far off.", "The remaining notes are on the crystal's structure and ground state.", "Learned potentials relaxed some other structures of this formula and put them higher, and DFT didn't calculate them, so one may still be lower."]}, "run_times": {"this_property": ["Our DFT code, HSE06 single point (8 atoms, 45 k-points): 37 s on 16 vCPUs (AMD EPYC).", "Our DFT code, HSE06 DFPT permittivity and Born charges with their ground state (8 atoms, 45 k-points, 640-point k-mesh for the field's response in a reduced basis, 12-point k-mesh for the exact exchange in that response): 13 min on 32 vCPUs (AMD EPYC).", "Together these used 6.9 vCPU-hours."]}}